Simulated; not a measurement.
{"formula": "RuIr2Cu", "space_group": "P4/mmm", "property": "relaxed structure and formation energy", "method": {"name": "r²SCAN", "program": "dft", "known_error": "On alloys and other crystals with few anions or none in our tests, it missed measured formation enthalpies by 0.05 eV per atom and volumes by 1.5% on average. Its competing phases and elements may have used any of our builds. Put on one zero, their energies agreed within 0.13 meV per atom in nine of ten, but about one magnetic run in fifty ended in another state."}, "notes": ["A learned potential took the relaxation's first steps, and DFT finished it. No distortion of lower symmetry was looked for, except any that an order of spins or orbitals brings, so the crystal may be unstable against one.", "The values with spin–orbit coupling rest on a further run, with no atom moved. All the others leave it out.", "The hull is built from a list of measured and predicted phases of these elements, in the same method. Most of those were relaxed by a learned potential and then loosely by DFT, which in a few left the potential's cell as it was.", "In our tests the cohesive energies of 22 transition metals missed by 0.4 eV per atom on average, and a compound carries its elements' errors in proportion.", "The states at the Fermi level are averaged over about 0.1 eV.", "The formation energy is relative to hcp Ru, fcc Ir and fcc Cu.", "Our list of phases has no other structure of this formula, so none was compared."], "structure": {"cell": {"a": 2.706, "c": 7.335}, "sites": [["Ru", "1a", 0, 0, 0], ["Ir", "2h", 0.5, 0.5, 0.2511], ["Cu", "1b", 0, 0, 0.5]], "relaxed_in": "r²SCAN", "before_relaxation": {"source": "a calculated one from the Alexandria database", "space_group": "P4/mmm", "cell": {"a": 2.73, "c": 7.429}, "sites": [["Ru", "1a", 0, 0, 0], ["Ir", "2h", 0.5, 0.5, 0.2499], ["Cu", "1b", 0, 0, 0.5]]}}, "values": {"formation_energy_eV_per_atom": 0.036, "energy_above_hull_meV_per_atom": 69, "cohesive_energy_eV_per_atom": 6.07, "band_gap_eV": 0.0, "states_at_fermi_level_per_eV_per_atom": 0.82, "unenhanced_sommerfeld_coefficient_mJ_per_K2_per_mol_of_atoms": 1.92, "density_g_per_cm3": 16.98, "volume_Å3_per_atom": 13.43, "magnetic_order": "none", "formation_energy_with_spin_orbit_eV_per_atom": 0.028, "band_gap_with_spin_orbit_eV": 0.0, "states_at_fermi_level_with_spin_orbit_per_eV_per_atom": 0.84, "dimensions_of_bonding": 3, "is_polar": false, "nearest_neighbours_Å": {"Ir–Cu": 2.64, "Ru–Ir": 2.66}, "neighbours": {"Ru": "8 Ir at 2.66 Å and 4 Ru at 2.71 Å [cuboctahedron]", "Ir": "4 Cu at 2.64 Å, 4 Ru at 2.66 Å and 4 Ir at 2.71 Å [cuboctahedron]", "Cu": "8 Ir at 2.64 Å and 4 Cu at 2.71 Å [cuboctahedron]"}, "shortest_distances_of_other_pairs_Å": {"Ru–Cu": 3.67}, "lowest_mixture_of_other_formulas": [{"formula": "RuIr5", "space_group": "Cmmm", "share_of_atoms": 0.375, "formation_energy_eV_per_atom": -0.038, "structure_is_from": "Alexandria"}, {"formula": "RuIr", "space_group": "Pmma", "share_of_atoms": 0.375, "formation_energy_eV_per_atom": -0.052, "structure_is_from": "our own calculations"}, {"formula": "Cu", "share_of_atoms": 0.25}], "energy_above_that_mixture_meV_per_atom": 69}, "notes_on_the_results": {"notes": ["No lower state came from starting with parallel or opposed spins. The first, coarse run had moments, which died in the relaxation."]}, "run_times": {"relaxation_and_ground_state": ["The learned potential PET-MAD, first guess at the structure, which DFT may not use (4 atoms): 13 s on 4 vCPUs (Intel Xeon).", "r²SCAN single point, 11 runs: from 6 s (4 atoms, 648 k-points, light settings) to 19 s (8 atoms, 400 k-points, spin-polarised, light settings) on 4 vCPUs (AMD EPYC), summing to 1.9 min.", "r²SCAN relaxation, 2 runs (4 atoms, 726 k-points, spin-polarised, 6 steps): 18 to 19 s each on 4 vCPUs (AMD EPYC).", "r²SCAN relaxation (4 atoms, 3,888 k-points, 5 steps): 12 s on 16 vCPUs (AMD EPYC).", "r²SCAN single point with band energies (4 atoms, 800 k-points, bands at 355 k-points): 10 s on 4 vCPUs (AMD EPYC).", "r²SCAN single point with density of states (4 atoms, 3,200 k-points): 21 s on 4 vCPUs (AMD EPYC).", "r²SCAN+SOC single point with density of states (4 atoms, 3,200 k-points): 21 s on 16 vCPUs (AMD EPYC).", "Together these used 22 vCPU-minutes."]}}